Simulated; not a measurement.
{"formula": "Te", "space_group": "P3_121", "property": "a dopant's or impurity's charge states, levels and formation energy", "of": {"defect": "interstitial K"}, "series": ["Guests between the atoms in Te (P3_121)", "K between the atoms in different crystals"], "results": {"r²SCAN+rVV10": {"method": {"name": "r²SCAN+rVV10 supercell at one k-point, searched from several starting structures in PBEsol, corrected for its size, and set against HSE06's band edges, with the energies of the states that are stable or nearly so from a larger supercell of 117 atoms at four k-points", "program": "VASP 6.6.1 for the supercells and the alignment of the band edges, and our DFT code for the host's permittivities, gap in HSE06 and competing phases, with our own scripts for the search, the relaxations and the size correction", "known_error": "As it's run here, against 10 measured levels of interstitials (all in Si or Ge), this method was 0.08 eV off on average, or 7% of the gap (18% at worst), where guessing mid-gap is 27% off. Any that it didn't find in the gap (2) count as at its edge. That passed our mark. For impurities of all sorts it missed our pass mark in Ge, since it lacked over a fifth of the levels and it often mistook the change from one guest to another: 29 levels were 24% of the gap off on average, and mostly too high. The tests of the method as it's run here weren't blind: the calculation, and our rules for which values count, were refined after results on those cases had been seen, though nothing was fitted to them. Formation energies were checked only for 8 interstitial 3d metals in Si, and were 0.43 eV (16%) from measured ones on average, and mostly too low.", "formation_energies": "They are VASP's, all lowered by 0.02 eV, which is our DFT code's difference from it on single points at a charge of +1, each with its own elements. That is because VASP's PAW files here are lighter."}, "values": {"host_band_gap_in_HSE06_eV": 0.61, "stable_charges": [1, 0], "transition_levels": [{"charges": "+1/0", "rests_on": "a hydrogen-like model with r²SCAN's band mass", "above_valence_band_eV": 0.61, "below_conduction_band_eV": 0.0, "kind": "shallow donor"}], "formation_energy_with_fermi_level_at_valence_band_top_eV": {"+1": 1.59, "0": 2.2}, "formation_energy_with_fermi_level_in_mid_gap_eV": 1.9, "growth_for_these_energies": {"favours_the_defect": "most", "chemical_potentials_from_elements_at_0_K_eV": {"K": -2.17}, "in_equilibrium_with": ["solid K₂Te₅ (structure by analogy)"]}}, "bader_charges": {"method": "Bader's partition of r²SCAN+rVV10's density in our DFT code, on VASP's structures and spins, in units of e. They are usually much smaller than formal charges.", "by_the_cell's_charge": {"+1": {"guest": 0.71, "nearest_neighbours": [{"element": "Te", "count": 8, "mean_charge": -0.12, "in_the_perfect_crystal": 0.0}]}}}, "second_code": {"method": "Our DFT code repeated the stable states in r²SCAN+rVV10 as single points on VASP's structures and spins, with its own PAW files and its own energies of the elements. It then searched each for a lower electronic state, with the spin free and the atoms held. The structures, the band edges, any change in a larger supercell and any hydrogen-like estimate are taken from the first calculation, so those aren't checked.", "formation_energy_from_the_elements_in_mid_gap": {"VASP_eV": -0.25, "dft_eV": -0.27, "difference_as_percent": -8.3}, "search_by_charge": {"+1": "It found no state more than 0.05 eV lower."}}}, "HSE06": {"method": {"name": "HSE06 supercell at one k-point, with the atoms relaxed from where r²SCAN+rVV10 left them after a search in PBEsol, and corrected for its size, with r²SCAN+rVV10's changes of energy in a larger supercell of 117 atoms at four k-points", "program": "Our DFT code, after the semilocal runs in VASP 6.6.1, with our own scripts for the search, the relaxations and the size correction", "known_error": "As it's run here, against 9 measured levels of interstitials (all in Si or Ge), this method was 0.13 eV off on average, or 12% of the gap (28% at worst), where guessing mid-gap is 26% off. Any that it didn't find in the gap (2) count as at its edge. That missed our pass mark, since it lacked over a fifth of the levels. It gave no value for 1 more. For impurities of all sorts it missed our pass mark in Ge, since it lacked over a fifth of the levels and it often mistook the change from one guest to another: 30 levels were 24% of the gap off on average, and mostly too high. The tests of the method as it's run here weren't blind: the calculation, and our rules for which values count, were refined after results on those cases had been seen, though nothing was fitted to them."}, "values": {"host_band_gap_eV": 0.61, "stable_charges": [1, 0], "transition_levels": [{"charges": "+1/0", "rests_on": "a hydrogen-like model with r²SCAN's band mass", "above_valence_band_eV": 0.61, "below_conduction_band_eV": 0.0, "kind": "shallow donor"}]}}, "DD-RSH-CAM": {"method": {"name": "DD-RSH-CAM supercell at one k-point, with the atoms relaxed from where r²SCAN+rVV10 left them after a search in PBEsol, and corrected for its size, with r²SCAN+rVV10's changes of energy in a larger supercell of 117 atoms at four k-points", "program": "Our DFT code, after the semilocal runs in VASP 6.6.1, with our own scripts for the search, the relaxations and the size correction", "known_error": "As it's run here, against 9 measured levels of interstitials (all in Si or Ge), this method was 0.23 eV off on average, or 20% of the gap (54% at worst), and mostly too high, where guessing mid-gap is 26% off. Any that it didn't find in the gap (2) count as at its edge. That missed our pass mark, since it lacked over a fifth of the levels. It gave no value for 1 more. For impurities of all sorts it missed our pass mark in Ge, since it lacked over a fifth of the levels and it often mistook the change from one guest to another: 30 levels were 23% of the gap off on average, and mostly too high. The tests of the method as it's run here weren't blind: the calculation, and our rules for which values count, were refined after results on those cases had been seen, though nothing was fitted to them."}, "values": {"host_band_gap_eV": 0.41, "stable_charges": [1, 0], "transition_levels": [{"charges": "+1/0", "rests_on": "a hydrogen-like model with r²SCAN's band mass", "above_valence_band_eV": 0.41, "below_conduction_band_eV": 0.0, "kind": "shallow donor"}]}}}, "agreement": "The functionals r²SCAN+rVV10, HSE06 and DD-RSH-CAM agree that this defect can turn positive (a donor level), and that it is stable at a charge of +1 and 0. A level counts here however deep it is, and needn't dope the crystal. The one level that can be compared is (+1/0): r²SCAN+rVV10, HSE06 and DD-RSH-CAM make it shallow by the same hydrogen-like model, and differ by under 1% of the gap. These results aren't independent: the hybrids start from r²SCAN+rVV10's structures and spins, or from each other's, and try no other charge, and r²SCAN+rVV10 takes HSE06's band edges.", "formation_energy_from_the_elements_in_mid_gap": {"about": "The guest comes from its element at 0 K, and any atom that it replaces returns to its own, so no compound limits their chemical potentials. The Fermi level is in the middle of HSE06's gap, and each method has its own lowest charge there. The elements have r²SCAN's structures and magnetic orders in each method, but for weak moments and moves worth under 0.05 eV, and any change that r²SCAN found in a larger supercell is added in each. Unless it's noted otherwise, the r²SCAN and rev-vdW-DF2 values are VASP's, shifted by our DFT code's difference from it on single points in r²SCAN. The HSE06 value comes from the same code and supercells as its levels, with no dispersion forces. The rev-vdW-DF2 value comes from single points in VASP on r²SCAN's structures and spins, at each charge within 0.5 eV of the lowest in r²SCAN. HSE06's and rev-vdW-DF2's formation energies haven't been checked against measurements.", "r²SCAN+rVV10": {"program": "VASP, shifted towards our DFT code", "charge": 1, "energy_eV": -0.27}, "HSE06": {"program": "our DFT code", "charge": 1, "energy_eV": 0.06, "by_charge_with_fermi_level_at_valence_band_top_eV": {"+1": -0.24}}, "rev-vdW-DF2": {"program": "VASP, shifted towards our DFT code", "charge": 1, "energy_eV": -0.14}, "agreement": {"on_the_sign": "too near zero to tell", "spread_eV": 0.33, "spread_as_percent_of_the_mean_size": 211}}, "explaining_quantities": {"about": "These are for the first supercell, and the charges that came out stable, except those whose energy is only an estimate. Each functional relaxes from the last one's structure, and stops once it's predicted to gain under 8 meV more (16 in r²SCAN, after its first step), so distances may be a few hundredths of an Å off its own minimum, or still the last one's. One k-point can split bonds that should be equal, by as much as 6% for a soft centre in a narrow gap, and so a splitting of that size doesn't show a real distortion. A guest's move off its site may be false too. Orbitals are Kohn–Sham ones at the supercell's one k-point, which misses the band edges, and count from that functional's own valence-band top with no correction for the cell's charge, so they aren't transition levels. The nearest atoms needn't all be bonded.", "host_band_edges_on_r²SCAN+rVV10's_structure_with_the_mean_potentials_aligned": {"r²SCAN+rVV10": {"valence_band_top_eV": 0.0, "conduction_band_bottom_eV": 0.29}, "HSE06": {"valence_band_top_eV": -0.22, "conduction_band_bottom_eV": 0.39}}, "host_static_permittivity_in_r²SCAN_principal_values": [36.9, 36.9, 52.2], "r²SCAN+rVV10": {"moments_and_shares": "within VASP's atomic spheres", "by_charge": {"+1": {"nearest_atoms_Å": {"Te": [3.09, 3.1, 3.19, 3.2, 3.2, 3.21, 3.25, 3.27]}, "largest_move_of_a_host_atom_Å": 0.6, "the_cell's_moment_μB": 0, "highest_filled_orbital": {"eV": -0.33, "percent_on_the_guest": 0}, "lowest_empty_orbital": {"eV": 0.58, "percent_on_the_guest": 0}}}}, "HSE06": {"moments_and_shares": "Hirshfeld's and Voronoi's, in our DFT code", "by_charge": {"+1": {"nearest_atoms_Å": {"Te": [3.11, 3.12, 3.21, 3.21, 3.22, 3.23, 3.29, 3.31]}, "largest_move_of_a_host_atom_Å": 0.65, "the_cell's_moment_μB": 0, "highest_filled_orbital": {"eV": -0.35, "percent_on_the_guest": 0}, "lowest_empty_orbital": {"eV": 1.07, "percent_on_the_guest": 0}}}}, "DD-RSH-CAM": {"moments_and_shares": "Hirshfeld's and Voronoi's, in our DFT code", "by_charge": {"+1": {"nearest_atoms_Å": {"Te": [3.11, 3.13, 3.21, 3.21, 3.23, 3.23, 3.29, 3.31]}, "largest_move_of_a_host_atom_Å": 0.64, "the_cell's_moment_μB": 0, "highest_filled_orbital": {"eV": -0.34, "percent_on_the_guest": 0}, "lowest_empty_orbital": {"eV": 0.78, "percent_on_the_guest": 0}}}}}, "structure": {"host": {"relaxed_in": "r²SCAN+rVV10", "relaxed_by": "our DFT code", "cell": {"a": 4.472, "c": 5.946}, "sites": [["Te", "3a", 0.2642, 0, "1/3"]], "starting_structure": "a measured one from the Crystallography Open Database"}, "defect_in_r²SCAN+rVV10": {"supercell_vectors_Å": [[-13.417, 0.0, 0.0], [-6.708, -11.619, 0.0], [-6.708, 3.873, 11.891]], "the_16_nearest_atoms_from_the_guest_by_charge_Å": {"+1": [["Te", 2.7, -1.05, 1.08], ["Te", 2.72, 1.13, -0.99], ["Te", -2.77, 1.17, -1.08], ["Te", -2.8, -1.14, 1.05], ["Te", -0.97, -0.1, 3.05], ["Te", -0.97, 0.14, -3.05], ["Te", -0.14, -3.09, -1.0], ["Te", -0.21, 3.1, 0.99], ["Te", -0.11, -5.05, 1.08], ["Te", 1.71, -3.86, 3.0], ["Te", 1.71, -3.91, -2.95], ["Te", -0.12, 5.08, -1.08], ["Te", 1.67, 3.93, -2.96], ["Te", 4.21, 0.0, -3.04], ["Te", 1.66, 3.96, 2.96], ["Te", 4.24, 0.09, 3.13]]}}}, "notes": {"on all the methods": ["Charges from +1 to −1 were calculated, in a supercell of 54 atoms whose images lie 13.4 Å apart. There, at one mean-value k-point, away from Γ, VASP relaxed 28 defect structures with PBEsol, and then, with r²SCAN+rVV10, the best at each charge that the defect held. A relaxation stops, often at its first step in the second functional, once it is predicted to gain under 4 meV more in the first or 8 meV in the second (16 after its first step), and that gain is counted. One that runs out of steps may have up to 50 meV left. The size correction (after Kumagai and Oba) uses a static permittivity of 37 to 52 by axis. Across a direct gap of only 0.37 eV that permittivity may be too large, and so the correction too small. It may also be unconverged. Of the structures in PBEsol, 24 began from random places, at a charge of +1. An earlier best structure at each such charge was also relaxed further in PBEsol, towards a tolerance of 0.2 meV. Where PBEsol left other forms near the best there, the lowest few were relaxed in r²SCAN+rVV10 too. That stage, with its finds carried to nearby charges, lowered the first supercell's own state by 0.07 eV at +1.", "Only its likeliest places and some random ones were calculated, so a lower one may have been missed.", "A guest that takes a host atom's site, and leaves that atom between the others, can count as this defect too, but the search often misses such forms. The values aren't compared with those of the two as separate defects, which may cost less.", "Only the nearest neighbours are listed, so longer bonds may be left out.", "Every value leaves out spin–orbit coupling, which in r²SCAN+rVV10 narrows the host's gap by 0.18 eV (56%).", "The host was relaxed with its symmetry kept. On a coarser k-mesh that both codes took, VASP's gap with the supercell's PAW files differs from our DFT code's in HSE06 by −0.056 eV (−9.1%), and in DD-RSH-CAM by −0.037 eV (−9.0%). The conduction-band bottom is set by our DFT code's gap, so depths below it from VASP's cells would change by as much against VASP's own.", "DD-RSH-CAM's share of exact exchange comes from the electronic permittivity in r²SCAN, and wasn't made self-consistent. Fitted to the screening in the random-phase approximation on r²SCAN's bands, its inverse range is 1.17 Å⁻¹.", "Spin–orbit coupling closes the host's gap in r²SCAN, or nearly does, and may invert its bands, so that gap's change may understate how far the edges move.", "The search can still miss a lower structure. In 91 settled defects of a random sample, twelve further random starting structures at each charge that they held lowered the least energy at some Fermi level by over 0.1 eV in 11, in r²SCAN's first supercell. The median of those falls was 0.4 eV (17% of the gap), and the largest 1.9 eV. Counting unstable charges too, 27 of 424 states fell by over 0.1 eV. This record's search had one more round than was tested there, and how often that still misses a structure wasn't measured.", "At a charge of +1, the search's last stage replaced its earlier state, for a gain of under 0.5 eV. That earlier state could still be the lower in a larger supercell or a hybrid.", "To scale any error here, 0.1 eV is 16% of this crystal's gap in HSE06. The tests and other runs of ours that the methods' notes cite mostly used earlier builds of the programs."], "on r²SCAN+rVV10": ["Aligned by the mean electrostatic potential, HSE06's valence-band top lies 0.22 eV below r²SCAN+rVV10's, and its conduction-band bottom 0.10 eV above r²SCAN+rVV10's, whose gap is 0.29 eV with the supercell's settings. Unless it is said below, a deep level stays put while those edges move, so its depth changes by that edge's shift.", "With r²SCAN+rVV10, VASP also relaxed the states that are stable or nearly so in a larger supercell, of 117 atoms whose images lie 17.2 Å apart, and corrected them likewise. That changed their energies by +0.01 eV at +1. In that cell they and the perfect crystal were last relaxed with four k-points in place of one, which by itself changed their energies by up to 0.02 eV. The results include those changes, while the structures are the first cell's. Any other charge takes the change of the nearest one that was repeated. Counting from the valence-band top, the first cell alone gave (+1/0) shallow, under 0.01 eV from the conduction-band bottom by a hydrogen-like model.", "The level (+1/0) is shallow: no deeper state of its electron was found by a search that began in PBEsol, and a hydrogen-like model with a calculated band mass of 0.11 free-electron masses binds it by under 0.01 eV.", "At a charge of +1, it has 8 Te at 3.09 to 3.27 Å.", "From its element at 0 K, whatever else that would form, it costs 2.17 eV less.", "The supercell's shape and volume were held, and the strain around this K reaches its images, so the formation energies may be too high or too low.", "The chemical potentials rest on energies at 0 K in r²SCAN+rVV10, by our DFT code, of the elements, the host and any competing phases, each relaxed within its symmetry and searched for lower magnetic states in small cells. Those phases were picked from lists of known and predicted crystals by earlier calculations and learned potentials' estimates, so one may have been missed. Unmeasured cells that seem to be only the host with a little of the guest weren't counted.", "The potentials depend on a compound of which our lists have no measured structure. If it isn't really so stable, the defect would usually cost less."], "on HSE06": ["Our DFT code then relaxed the perfect cell and two of the defect's structures in HSE06, on the same lattice but without dispersion forces. The perfect cell's atoms moved by up to 0.03 Å, which gained 0.22 eV, and the defect's structures were given the same moves beforehand. The valence-band top and the gap of 0.61 eV are HSE06's by our DFT code for the crystal's own cell, whose atoms were relaxed likewise, but on a k-mesh and with its symmetry kept. That hardly changed the gap.", "At each structure's end our DFT code searched for a lower electronic state, with the net spin free. The atoms were held in that search, so it can miss a state that is lower only once they have moved. For the states that count it found none more than 0.03 eV lower.", "With r²SCAN+rVV10, VASP also relaxed the states that are stable or nearly so in a larger supercell, of 117 atoms whose images lie 17.2 Å apart, and corrected them likewise. That changed their energies by +0.01 eV at +1. In that cell they and the perfect crystal were last relaxed with four k-points in place of one, which by itself changed their energies by up to 0.02 eV. HSE06 wasn't run in that cell, and its energies at those charges are given the same changes. Any other charge takes the change of the nearest one that was repeated.", "As the Fermi level rises through the gap, the defect's charge goes from +1 to 0. (+1/0) is shallow: no deeper state of its electron was found, and a hydrogen-like model with a calculated band mass of 0.11 free-electron masses binds it by under 0.01 eV. No negative state was found to be stable in the gap.", "Counting from the valence-band top, the study from r²SCAN+rVV10's energies, in the same gap, has (+1/0) shallow, under 0.01 eV from the conduction-band bottom by a hydrogen-like model.", "At a charge of +1, it has 8 Te at 3.11 to 3.31 Å.", "The defect's own relaxation in HSE06 gained 0.03 eV at +1 and 0.17 eV at 0.", "A shallow level's depth isn't the hybrid's own, since the model takes the mass and permittivity that the study in r²SCAN used."], "on DD-RSH-CAM": ["Our DFT code then relaxed the perfect cell and two of the defect's structures in DD-RSH-CAM, on the same lattice but without dispersion forces. The perfect cell's atoms moved by up to 0.01 Å, which gained 0.02 eV, and the defect's structures were given the same moves beforehand. The valence-band top and the gap of 0.41 eV are DD-RSH-CAM's by our DFT code for the crystal's own cell, whose atoms were relaxed likewise, but on a k-mesh and with its symmetry kept. That hardly changed the gap. DD-RSH-CAM's share of exact exchange falls from 100% at short range to 3% at long range, which is the inverse of the crystal's electronic permittivity, and is half way between at 0.4 Å.", "At each structure's end our DFT code searched for a lower electronic state, with the net spin free. The atoms were held in that search, so it can miss a state that is lower only once they have moved. For the states that count it found none more than 0.03 eV lower.", "With r²SCAN+rVV10, VASP also relaxed the states that are stable or nearly so in a larger supercell, of 117 atoms whose images lie 17.2 Å apart, and corrected them likewise. That changed their energies by +0.01 eV at +1. In that cell they and the perfect crystal were last relaxed with four k-points in place of one, which by itself changed their energies by up to 0.02 eV. DD-RSH-CAM wasn't run in that cell, and its energies at those charges are given the same changes. Any other charge takes the change of the nearest one that was repeated.", "As the Fermi level rises through the gap, the defect's charge goes from +1 to 0. (+1/0) is shallow: no deeper state of its electron was found, and a hydrogen-like model with a calculated band mass of 0.11 free-electron masses binds it by under 0.01 eV. No negative state was found to be stable in the gap.", "Counting from the valence-band top, the study from r²SCAN+rVV10's energies, in HSE06's gap of 0.6 eV, has (+1/0) shallow, under 0.01 eV from the conduction-band bottom by a hydrogen-like model.", "At a charge of +1, it has 8 Te at 3.11 to 3.31 Å.", "In DD-RSH-CAM some of the charge is in a band at a charge of 0, so that state is left out.", "The defect's own relaxation in DD-RSH-CAM gained 0.02 eV at +1.", "These further numbers aren't settled. A state at a charge of 0 isn't counted, since some of the charge is in a band. If it is counted, then by DD-RSH-CAM's own states, at +1 and 0, (+1/0) lies 0.30 eV inside the conduction band. The energy of so spread an electron depends on the cell. At its one k-point, the perfect crystal's lowest empty level lies 0.44 eV above the conduction-band bottom, and the electron gains up to 0.05 eV by exchange with itself.", "A shallow level's depth isn't the hybrid's own, since the model takes the mass and permittivity that the study in r²SCAN used."]}, "run_times": ["HSE06 single point, with a search for lower states, in our DFT code (54 atoms): 252 s on 8 vCPUs (AMD EPYC).", "HSE06 relaxation, with a search for lower states, in our DFT code, 4 runs (54 to 55 atoms): 160 to 1,193 s each on 8 vCPUs (AMD EPYC).", "HSE06 band edges of the host in our DFT code (3 atoms): 9 s on 16 vCPUs (AMD EPYC).", "HSE06 relaxation of the host's own cell in our DFT code (3 atoms): 12 s on 8 vCPUs (AMD EPYC).", "HSE06 band edges of the host in our DFT code (3 atoms): 63 s on 8 vCPUs (Intel Xeon).", "DD-RSH-CAM single point, with a search for lower states, in our DFT code (54 atoms): 243 s on 8 vCPUs (AMD EPYC).", "DD-RSH-CAM relaxation, with a search for lower states, in our DFT code, 3 runs (54 to 55 atoms): 185 to 1,019 s each on 8 vCPUs (AMD EPYC, Intel Xeon).", "DD-RSH-CAM band edges of the host in our DFT code (3 atoms): 8 s on 16 vCPUs (AMD EPYC).", "DD-RSH-CAM relaxation of the host's own cell in our DFT code (3 atoms): 31 s on 8 vCPUs (Intel Xeon).", "DD-RSH-CAM band edges of the host in our DFT code (3 atoms): 37 s on 8 vCPUs (AMD EPYC).", "HSE06 single point of a reference in our DFT code (1 atoms): 9 s on 8 vCPUs (AMD EPYC).", "r²SCAN+rVV10 single point, with a search for lower states, in our DFT code, 2 runs (54 to 55 atoms): 45 to 67 s each on 8 vCPUs (AMD EPYC).", "r²SCAN+rVV10 single point of a reference in our DFT code (1 atoms): 4 s on 8 vCPUs (AMD EPYC)."]}